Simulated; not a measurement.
{"formula": "Mg3Pt4Cu", "space_group": "P4/mmm", "property": "plasma frequency and Fermi velocity", "method": {"name": "r²SCAN", "program": "The DFT code and BoltzTraP2 26.3.1", "known_error": "In our tests on 28 metals, its plasma frequencies missed the measured ones by 13% in the median and were mostly too high, most of all in the magnets Fe and FeSn, at 1.7 and 2.6 times the measured."}, "notes": ["BoltzTraP2 interpolated the bands from 175 irreducible k-points. The sums over the Fermi surface are at 300 K, without spin–orbit coupling. The plasma frequency is Drude's, unscreened. All electrons are taken to have one mean free path λ, which isn't calculated. Correlations that make electrons heavier are left out."], "values": {"plasma_frequency_eV": 5.98, "rms_fermi_velocity_1e5_m_per_s": 9.13, "resistivity_times_mean_free_path_1e-16_ohm_m2": 13.2, "lowest_plasma_frequency_eV": 5.75, "highest_plasma_frequency_eV": 6.09, "resistivity_times_mean_free_path_along_best_axis_1e-16_ohm_m2": 13.0, "resistivity_times_mean_free_path_along_worst_axis_1e-16_ohm_m2": 13.4}, "structure": {"cell": {"a": 4.088, "c": 7.125}, "sites": [["Mg", "1a", 0, 0, 0], ["Mg", "1b", 0, 0, 0.5], ["Mg", "1c", 0.5, 0.5, 0], ["Pt", "4i", 0, 0.5, 0.2547], ["Cu", "1d", 0.5, 0.5, 0.5]], "relaxed_in": "r²SCAN", "starting_structure": "a calculated one from the Alexandria database"}, "ground_state": {"method": "r²SCAN", "program": "dft", "energy_above_hull_meV_per_atom": 10, "magnetic_order": "none"}, "notes_on_the_results": {"notes": ["The plasma frequency is 6.09 eV in the ab plane and 5.75 along c, with a root mean square of 5.98. On their own k-mesh, these sums have 0.24 states per eV and atom at the Fermi level.", "The resistivity times λ is 13.0 × 10⁻¹⁶ Ω m² in the ab plane and 13.4 along c, with a harmonic mean of 13.2.", "The remaining notes are on the crystal's structure and ground state.", "The crystal's relaxation began in space group Pmma with 16 atoms in the primitive cell, and ended within 0.03 Å of the higher symmetry of space group P4/mmm."]}, "run_times": {"this_property": ["r²SCAN single point with band energies, 2 runs (8 atoms, 384 k-points): 18 s (bands at 75 k-points) and 20 s (bands at 175 k-points) on 4 vCPUs (Intel Xeon).", "r²SCAN single point with band energies (8 atoms, 384 k-points, bands at 320 k-points): 16 s on 16 vCPUs (Intel Xeon).", "BoltzTraP2, band interpolation and Boltzmann transport, 2 runs (8 atoms, 6 bands): 14 s (175 irreducible k-points) and 16 s (75 irreducible k-points) on 4 vCPUs (AMD EPYC).", "Together these used 8.8 vCPU-minutes."]}}